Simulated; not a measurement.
{"formula": "Na2RaSnS4", "space_group": "I-42m", "property": "Mössbauer parameters", "of": {"nucleus": "119Sn"}, "method": {"name": "r²SCAN+rVV10", "program": "dft", "known_error": "In our tests its isomer shifts missed 27 measured ones by 0.12 mm/s on average, and its splittings were typically a quarter off, and too large for tin(II)."}, "notes": ["The parameters are for atoms at rest. Velocities are for the γ ray of 23.87 keV. The splitting has the sign of eQVzz, for the excited level's tabulated quadrupole moment Q of −132 mb (Stone, IAEA, INDC(NDS)-0833, 2021).", "The isomer shift is against CaSnO₃ or SnO₂, from the density at the nucleus by a straight line that is fitted to the measured shifts of 27 sites. How well it ranks similar crystals hasn't been tested.", "Spin–orbit coupling is left out, which can move the gradients at and beside Sn. In our tests it moved some heavy elements' by next to nothing, and Bi's in Bi₂Se₃ by over half.", "The remaining notes are on the crystal's structure and ground state.", "Nearly all the compounds of Ra from which the hull is built are copies of like elements' compounds, so a missing competing phase is likelier than usual.", "The gap in r²SCAN+rVV10 is typically 20 to 30% too narrow, by our tests."], "structure": {"cell": {"a": 7.253, "c": 8.208}, "sites": [["Na", "4d", 0, 0.5, 0.25], ["Ra", "2a", 0, 0, 0], ["Sn", "2b", 0, 0, 0.5], ["S", "8i", 0.1939, 0.1939, 0.3364]], "relaxed_in": "r²SCAN+rVV10", "starting_structure": "a guess, made by putting other elements into another crystal's structure, with its cell estimated from like compounds, by learned potentials and a fit to DFT's volumes"}, "values": {"sites": {"Sn": {"isomer_shift_mm_per_s": 1.25, "quadrupole_splitting_mm_per_s": -0.12, "Vzz_1e21_V_per_m2": 1.4, "asymmetry": 0, "Vzz_axis": "along c"}}}, "ground_state": {"method": "r²SCAN+rVV10", "program": "dft", "energy_above_hull_meV_per_atom": 0, "magnetic_order": "none"}, "notes_on_the_results": {"notes": ["By Löwdin's projections, Sn's valence shell holds 1.13 s and 1.99 p electrons, of which the p orbital along the axis of Vzz holds 0.66 electrons, and the two across it 0.67 each on average. These counts move charge from anions to cations, so they compare only between sites with like neighbours, and to about 0.03 electron. In our tests an imbalance of under 0.2 electron followed the gradient poorly. In a few test crystals an s electron was worth about +3.6 mm/s of shift, and a p electron −0.4."]}, "run_times": {"this_property": ["r²SCAN+rVV10 single point with electric field gradients (8 atoms, 192 k-points): 28 s on 4 vCPUs (Intel Xeon).", "r²SCAN+rVV10 single point (8 atoms, 192 k-points): 34 s on 4 vCPUs (Intel Xeon).", "Together these used 4.1 vCPU-minutes."]}}